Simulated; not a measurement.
{"formula": "Nb2Ru3In2", "space_group": "R-3m", "property": "relaxed structure and formation energy", "method": {"name": "r²SCAN", "program": "dft", "known_error": "On alloys and other crystals with few anions or none in our tests, it missed measured formation enthalpies by 0.05 eV per atom and volumes by 1.5% on average. Its competing phases and elements may have used any of our builds. Put on one zero, their energies agreed within 0.13 meV per atom in nine of ten, but about one magnetic run in fifty ended in another state."}, "notes": ["A learned potential took the relaxation's first steps, and DFT finished it. No distortion of lower symmetry was looked for, except any that an order of spins or orbitals brings, so the crystal may be unstable against one.", "The hull is built from a list of measured and predicted phases of these elements, in the same method. Most of those were relaxed by a learned potential and then loosely by DFT, which in a few left the potential's cell as it was.", "In our tests the cohesive energies of 22 transition metals missed by 0.4 eV per atom on average, and a compound carries its elements' errors in proportion.", "The states at the Fermi level are averaged over about 0.1 eV.", "A label such as Ru1 counts that element's sites, in the structure's order.", "The formation energy is relative to bcc Nb, hcp Ru and tetragonal In.", "Our list of phases has no other structure of this formula, so none was compared."], "values": {"formation_energy_eV_per_atom": -0.278, "energy_above_hull_meV_per_atom": 56, "cohesive_energy_eV_per_atom": 5.5, "band_gap_eV": 0.0, "states_at_fermi_level_per_eV_per_atom": 0.39, "unenhanced_sommerfeld_coefficient_mJ_per_K2_per_mol_of_atoms": 0.92, "density_g_per_cm3": 9.57, "volume_Å3_per_atom": 17.82, "magnetic_order": "none", "dimensions_of_bonding": 3, "is_polar": false, "nearest_neighbours_Å": {"Nb–Ru": 2.55, "Ru–In": 2.81}, "neighbours": {"Nb": "7 Ru (1 at 2.55, 3 at 2.64 and 3 at 2.77 Å), 3 In at 3.15 Å and 3 Nb at 3.26 Å", "Ru1": "6 Nb at 2.77 Å, 2 In at 2.81 Å and 6 Ru at 3.01 Å", "Ru2": "4 Nb (1 at 2.55 and 3 at 2.64 Å), 4 In (1 at 2.86 and 3 at 2.87 Å) and 3 Ru at 3.01 Å", "In": "5 Ru (1 at 2.81, 1 at 2.86 and 3 at 2.87 Å), 3 In at 3.03 Å and 3 Nb at 3.15 Å"}, "lowest_mixture_of_other_formulas": [{"formula": "Ru2NbIn", "space_group": "Fm-3m", "share_of_atoms": 0.825, "formation_energy_eV_per_atom": -0.368, "structure_is_from": "the Materials Project"}, {"formula": "Nb2In5", "space_group": "P4/mbm", "share_of_atoms": 0.111, "formation_energy_eV_per_atom": -0.135, "structure_is_by_analogy": true}, {"formula": "Nb3Ru", "space_group": "P4/mmm", "share_of_atoms": 0.064, "formation_energy_eV_per_atom": -0.247, "structure_is_from": "OQMD"}], "energy_above_that_mixture_meV_per_atom": 56}, "structure": {"cell": {"a": 4.465, "c": 21.676}, "sites": [["Nb", "6c", 0, 0, 0.3795], ["Ru", "3a", 0, 0, 0], ["Ru", "6c", 0, 0, 0.2618], ["In", "6c", 0, 0, 0.1298]], "relaxed_in": "r²SCAN", "before_relaxation": {"source": "a calculated one from the Alexandria database", "space_group": "R-3m", "cell": {"a": 4.489, "c": 21.924}, "sites": [["Nb", "6c", 0, 0, 0.3796], ["Ru", "3a", 0, 0, 0], ["Ru", "6c", 0, 0, 0.2615], ["In", "6c", 0, 0, 0.1298]]}}, "notes_on_the_results": {"notes": ["No lower state came from starting with parallel or opposed spins."]}, "run_times": {"relaxation_and_ground_state": ["The learned potential PET-MAD, first guess at the structure, which DFT may not use (7 atoms): 13 s on 4 vCPUs (AMD EPYC).", "r²SCAN single point, 7 runs: from 7 s (7 atoms, 256 k-points, light settings) to 17 s (7 atoms, 864 k-points) on 4 vCPUs (AMD EPYC), summing to 90 s.", "r²SCAN single point, 2 runs (14 atoms, 128 k-points, spin-polarised, light settings): 11 to 12 s each on 16 vCPUs (AMD EPYC).", "r²SCAN relaxation (7 atoms, 338 k-points, 6 steps): 17 s on 4 vCPUs (AMD EPYC).", "r²SCAN single point with band energies (7 atoms, 392 k-points, bands at 180 k-points): 19 s on 4 vCPUs (AMD EPYC).", "Together these used 15 vCPU-minutes."]}}